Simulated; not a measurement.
{"film": "amorphous In–Ga oxide (In:Ga = 1:1)", "defect": "an oxygen vacancy", "method": "Plane-wave PAW DFT in VASP 6.6.1, with the potentials In_d, Ga_d_GW, Zn, O and H, at 450 eV, in a periodic amorphous cell of about 72 metal atoms, made self-consistent at the one k-point (¼, ¼, ¼). Each run begins with a rough one in PBEsol, which in a charged cell gives a BRMIX warning, as it starts from neutral atoms. Every run is a single point at a structure that r²SCAN relaxed in our DFT code, in a cell that a learned potential had quenched. A defect's structure is a minimum from a search about one site. It needn't be the lowest there, nor its charge the stable one. The cell has one defect for about 100 O, and a uniform background cancels any charge. Its O are matched to the perfect film's by the least movement, which also names any vacant site, and a distance from the defect is from the nearest of that site and its H. r²SCAN and LAK are meta-GGAs, and HSE06 is a screened hybrid. A shift is a core electron's binding energy, as XPS sees it, less its element's mean in the perfect cell. An initial-state shift has no hole, and is that of the depth of r²SCAN's 1s level, for the metals too. A shift with the hole comes from the cost in total energy of taking an electron from one atom's O 1s, In 3d, Ga 2p or Zn 2p shell and out of the cell, while the valence electrons relax, without spin, and the atoms and the other core electrons are held. That cost less the 1s level's depth is set against its mean over eight O, or two atoms of that metal, drawn at random from the perfect cell, and the difference is added to the initial-state shift. A defect's cell is aligned with the perfect one on the levels of the half of the atoms that lie furthest from the defect. The atoms described are any hydroxyl's O, the nearest metal to any H on metal and, where electrons are trapped, the nearby metal or pair of metals whose spheres gain most s electrons in r²SCAN. Beside an H, those must also match the metals that hold the electrons in our DFT code. If that leaves no O or no metal, the most changed one is added, which is that within 4 Å whose 1s level the defect moves most, up or down. In, Ga and Zn count as bonded to O within 2.65, 2.35 and 2.5 Å, and to H within 2.45, 2.2 and 2.25, and H to O within 1.3.", "film's_making": "The film is modelled by 8 cubic, periodic and stoichiometric cells of 180 atoms, with no surface and no hydrogen of their own. A learned potential cooled each from a melt, at 10 K/ps from 1,900 to 700 K, at no pressure. r²SCAN relaxed the cells to zero pressure, though a cube keeps a shear stress of about 1 GPa, and aged them: it put a vacancy (neutral, and +2) or a proton at each O, or a hydride beside each metal atom, relaxed, undid that and relaxed again, and kept any form that was over 0.04 eV lower with no O–O or metal–metal bond. A wider search can still find lower ones. A sputtered or ALD film isn't made so, and its structure may differ.", "known_errors": "An initial-state shift can have the wrong sign beside a defect: in our first 450 or so defects, r²SCAN's hole added 0.4 to 1.0 eV at a hydroxyl, and took 0.3 to 1.0 eV from a metal with trapped electrons, 0.2 ± 0.1 from a hydride's metal and 0.1 ± 0.2 from an O beside a vacancy. Beside a charged defect that was alone, with no free carriers, the shifts would be roughly 0.2 eV higher for each positive charge and lower for each negative one, which can be 100% of them, and that isn't added. The few drawn atoms leave the zero of the shifts with a hole unsure by about 0.04 eV, or 8% of a shift of 0.5 eV. In five defects' cells, a cutoff of 600 eV or four k-points moved r²SCAN's shifts by at most 0.01 eV, or 2% of their mean size. Between gases, such shifts were within about 5% of those of PySCF with all electrons, though each metal had only two or three gases. No larger cell was tried, and no second code has repeated a film.", "lab_check": "Against hydroxyls' measured O 1s shifts in eight crystalline hydroxides and oxyhydroxides, r²SCAN's were 14% (0.16 eV) off on average, mostly too small, which passes our bar of 25%. LAK's and HSE06's were 12% off. In amorphous InGaZnO₄, ZnGa₂O₄ and ZnAl₂O₄, seven separations of O 1s from a metal's line, less the same in that metal's own oxide, were 92% (0.23 eV) off in r²SCAN, which misses that bar, though the sources themselves scatter by 0.1 to 0.3 eV. The shifts of metal–metal bonds in GaSe and InSe had the right sign and were 33% too small, but are too few for a test. No shift at a vacancy or a hydride was checked.", "series": "XPS shifts: oxygen vacancies in amorphous In–Ga oxide (In:Ga = 1:1)", "cell": {"name": "cell 6, site 79", "atoms_with_no_defect": "In36 Ga36 O108", "side_Å": 13.23, "film's_density_g/cm³": 6.02}, "charge": "+2", "metals_about_the_vacant_site_in_the_perfect_film": "In3Ga", "atoms_within_4_Å_of_the_defect_or_described_below,_by_their_numbers_in_this_cell,_xyz_in_Å": "the vacant site: 0.00 0.00 0.00; O 117: 0.59 -0.26 2.06; In 8: 1.63 1.14 1.08; Ga 62: -0.04 -1.92 1.45; O 116: -0.63 -2.41 -0.26; In 29: -2.00 1.57 -0.68; O 168: -2.57 0.31 0.87; In 15: 0.38 -1.86 -2.06; O 119: -0.45 2.20 -1.91; O 137: 2.41 1.63 -0.80; O 129: 0.70 2.97 0.96; O 150: -1.62 -1.81 2.33; O 158: -0.93 -0.80 -3.17; O 165: 1.90 -0.60 -3.14; O 95: 2.09 -2.75 -1.51; O 163: 1.35 -3.07 1.74; In 28: 1.19 3.44 -1.16; In 35: -3.26 -1.79 0.99", "atoms": [{"line": "O 1s of atom 117", "is": "the most changed O within 4 Å", "neighbours_(and_how_many_O_each_metal_has)": "Ga at 1.87 Å (4 O), In at 2.00 Å (4 O), In at 2.25 Å (5 O)", "from_the_defect_Å": 2.16, "in_the_perfect_film": "Ga at 1.92 Å (5 O), In at 2.08 Å (5 O), In at 2.10 Å (5 O)", "moved_from_there_Å": 0.52, "initial-state_shift_in_r²SCAN_eV": 0.7, "of_which_the_change_from_the_perfect_film_eV": 0.83, "shift_with_the_hole_eV": {"r²SCAN": 0.57, "LAK": 0.58, "HSE06": 0.62}}, {"line": "In 3d of atom 8", "is": "the most changed metal within 4 Å", "neighbours": "O at 2.00, 2.03, 2.06 and 2.09 Å; nearest metal Ga at 3.23 Å", "from_the_defect_Å": 2.26, "in_the_perfect_film": "O at 2.07, 2.08, 2.08, 2.17 and 2.17 Å; nearest metal Ga at 3.08 Å", "moved_from_there_Å": 0.12, "initial-state_shift_in_r²SCAN_eV": 0.57, "of_which_the_change_from_the_perfect_film_eV": 0.48, "shift_with_the_hole_eV": {"r²SCAN": 0.55, "LAK": 0.53, "HSE06": 0.63}}], "other_atoms_within_4_Å": {"columns": "the atom (and its neighbours), its distance from the defect in Å, its initial-state shift in r²SCAN, and the change in that from the perfect film, in eV", "rows": ["Ga 62 (4 O, was 5 O) 2.41 0.18 0.13", "O 116 (InGa2, was In2Ga2) 2.51 0.77 0.46", "In 29 (4 O, was 5 O) 2.63 0.41 0.23", "O 168 (In2Ga, was In2Ga2) 2.74 0.32 0.18", "In 15 (5 O) 2.80 0.53 0.29", "O 119 (In2Ga) 2.95 0.42 0.28", "O 137 (In2Ga) 3.02 0.58 0.39", "O 129 (In2Ga) 3.20 0.19 0.14", "O 150 (In2Ga) 3.36 -0.30 -0.13", "O 158 (In3) 3.40 0.28 0.09", "O 165 (In3Ga) 3.72 0.36 0.01", "O 95 (In2Ga) 3.78 0.24 0.14", "O 163 (In3Ga, was In2Ga) 3.78 0.26 0.29", "In 28 (6 O) 3.82 0.04 0.06", "In 35 (5 O, was 6 O) 3.85 0.31 0.10"]}, "initial-state_shifts_in_r²SCAN_of_the_cell's_107_O": {"mean_change_from_the_perfect_film_of_the_11_within_4_Å_eV": 0.24, "greatest_eV": {"here": 1.2, "at_the_same_sites_in_the_perfect_film": 1.15}, "number_over_+0.8_eV": {"here": 1, "at_the_same_sites_in_the_perfect_film": 1}}, "rough_addition_to_the_shifts_beside_the_defect_if_it_were_alone,_with_no_background_or_free_carriers,_as_a_point_charge_in_the_film's_calculated_static_permittivity_eV": 0.39, "mean_seconds_for_one_hole_on_16_vCPUs,_with_the_last_two_starting_from_r²SCAN's_orbitals": {"the start in PBEsol": 226, "r²SCAN": 368, "LAK": 512, "HSE06": 2421}, "run_times": ["r²SCAN ground state, with core levels and field gradients, in VASP, 2 runs (179 to 180 atoms): 509 to 664 s each on 16 vCPUs (AMD EPYC).", "single points with a core hole in r²SCAN, then LAK, then HSE06, in VASP, 2 runs (179 atoms): 2,833 to 4,224 s each on 16 vCPUs (AMD EPYC, Intel Xeon).", "LAK ground state, with core levels and field gradients, in VASP (179 atoms): 1,086 s on 16 vCPUs (AMD EPYC).", "HSE06 ground state, with core levels and field gradients, in VASP (179 atoms): 2,140 s on 16 vCPUs (AMD EPYC)."]}